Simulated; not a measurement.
{"formula": "C11H6Cl2FN", "space_group": "P-1", "property": "electric field gradients and quadrupole couplings", "method": {"name": "r²SCAN+rVV10", "program": "dft", "known_error": "In our tests on 74 crystals, 83 quadrupole couplings of various elements lay typically 10% from the measured ones, and within 25% four times in five, though small ones can be far off."}, "notes": ["The gradients are for atoms at rest. Vzz is the tensor's principal value of largest size. A coupling is the size of eQVzz/h, for the isotope's tabulated quadrupole moment Q (Stone, IAEA, INDC(NDS)-0833, 2021). A site's number counts its element's sites in the structure's order.", "Our tests had no ²H, and no ¹⁴N in a molecule. Where water or a CH₃, NH₃ or NH₄ group turns, a measured coupling is an average, and can be far smaller.", "The remaining notes are on the crystal's structure and ground state.", "In a crystal of molecules, the gap in r²SCAN+rVV10 was typically 35 to 45% narrower than by G₀W₀ in our tests."], "caution": "Some of these results are doubtful; see the notes after them.", "structure": {"cell": {"a": 3.716, "b": 11.001, "c": 11.929, "alpha": 102.2, "beta": 95.8, "gamma": 91.03}, "sites": [["C", "2i", 0.0762, 0.0543, 0.3115], ["C", "2i", 0.0779, 0.8263, 0.2123], ["C", "2i", 0.0886, 0.4295, 0.8123], ["C", "2i", 0.0832, 0.6396, 0.291], ["C", "2i", 0.0901, 0.2456, 0.8913], ["C", "2i", 0.1409, 0.178, 0.3088], ["C", "2i", 0.1526, 0.96, 0.2191], ["C", "2i", 0.1704, 0.3714, 0.9036], ["C", "2i", 0.1695, 0.7662, 0.3032], ["C", "2i", 0.2812, 0.2004, 0.2114], ["C", "2i", 0.2889, 0.997, 0.1263], ["H", "2i", 0.0412, 0.9686, 0.6158], ["H", "2i", 0.0837, 0.2538, 0.3781], ["H", "2i", 0.1542, 0.5273, 0.8194], ["H", "2i", 0.165, 0.2008, 0.9625], ["H", "2i", 0.3003, 0.4241, 0.9852], ["H", "2i", 0.3517, 0.9285, 0.0518], ["N", "2i", 0.3535, 0.116, 0.1226], ["Cl", "2i", 0.1899, 0.5665, 0.4038], ["Cl", "2i", 0.4026, 0.8462, 0.4311], ["F", "2i", 0.3519, 0.3187, 0.2043]], "relaxed_in": "r²SCAN+rVV10", "starting_structure": "a measured one from the Crystallography Open Database"}, "values": {"sites": {"C1": {"Vzz_1e21_V_per_m2": 3.67, "asymmetry": 0.08}, "C2": {"Vzz_1e21_V_per_m2": 2.03, "asymmetry": 0.56}, "C3": {"Vzz_1e21_V_per_m2": 2.56, "asymmetry": 0.38}, "C4": {"Vzz_1e21_V_per_m2": -2.97, "asymmetry": 0.85}, "C5": {"Vzz_1e21_V_per_m2": 2.9, "asymmetry": 0.27}, "C6": {"Vzz_1e21_V_per_m2": 2.21, "asymmetry": 0.33}, "C7": {"Vzz_1e21_V_per_m2": 2.12, "asymmetry": 0.54}, "C8": {"Vzz_1e21_V_per_m2": 2.93, "asymmetry": 0.14}, "C9": {"Vzz_1e21_V_per_m2": 3.02, "asymmetry": 0.82}, "C10": {"Vzz_1e21_V_per_m2": -3.71, "asymmetry": 0.65}, "C11": {"Vzz_1e21_V_per_m2": 2.97, "asymmetry": 0.8}, "H1": {"Vzz_1e21_V_per_m2": 2.84, "asymmetry": 0.04, "isotope": "2H", "quadrupole_coupling_size_MHz": 0.196, "highest_NQR_line_MHz": 0.149}, "H2": {"Vzz_1e21_V_per_m2": 2.85, "asymmetry": 0.06, "isotope": "2H", "quadrupole_coupling_size_MHz": 0.197, "highest_NQR_line_MHz": 0.151}, "H3": {"Vzz_1e21_V_per_m2": 2.87, "asymmetry": 0.07, "isotope": "2H", "quadrupole_coupling_size_MHz": 0.198, "highest_NQR_line_MHz": 0.152}, "H4": {"Vzz_1e21_V_per_m2": 2.73, "asymmetry": 0.07, "isotope": "2H", "quadrupole_coupling_size_MHz": 0.189, "highest_NQR_line_MHz": 0.145}, "H5": {"Vzz_1e21_V_per_m2": 2.9, "asymmetry": 0.06, "isotope": "2H", "quadrupole_coupling_size_MHz": 0.2, "highest_NQR_line_MHz": 0.153}, "H6": {"Vzz_1e21_V_per_m2": 2.67, "asymmetry": 0.08, "isotope": "2H", "quadrupole_coupling_size_MHz": 0.185, "highest_NQR_line_MHz": 0.142}, "N": {"Vzz_1e21_V_per_m2": -8.76, "asymmetry": 0.15, "isotope": "14N", "quadrupole_coupling_size_MHz": 4.33, "highest_NQR_line_MHz": 3.41}, "Cl1": {"Vzz_1e21_V_per_m2": 36.3, "asymmetry": 0.14, "Vzz_axis": "towards a neighbouring C", "isotope": "35Cl", "quadrupole_coupling_size_MHz": 71.8, "highest_NQR_line_MHz": 36.0}, "Cl2": {"Vzz_1e21_V_per_m2": 35.6, "asymmetry": 0.17, "Vzz_axis": "towards a neighbouring C", "isotope": "35Cl", "quadrupole_coupling_size_MHz": 70.3, "highest_NQR_line_MHz": 35.3}, "F": {"Vzz_1e21_V_per_m2": 26.5, "asymmetry": 0.24}}}, "ground_state": {"method": "r²SCAN+rVV10", "program": "dft", "energy_above_hull_meV_per_atom": 305, "magnetic_order": "none"}, "notes_on_the_results": {"notes": ["By Löwdin's projections, Cl1's p orbital along the axis of Vzz holds 1.26 electrons, and the two across it 1.93 each on average; Cl2's p orbital along the axis of Vzz holds 1.27 electrons, and the two across it 1.93 each on average. These counts move charge from anions to cations, so they compare only between sites with like neighbours, and to about 0.03 electron. In our tests such counts followed large changes of a gradient, but not always those of about 10%.", "Where the asymmetry is near 1, Vzz's sign and axis say little.", "The remaining notes are on the crystal's structure and ground state.", "Its volume ends 7% smaller than in the measured structure from which it began. The calculation leaves out thermal and zero-point expansion."]}, "run_times": {"this_property": ["r²SCAN+rVV10 single point with electric field gradients (42 atoms, 90 k-points): 18 s on 16 vCPUs (AMD EPYC).", "r²SCAN+rVV10 single point (42 atoms, 90 k-points): 26 s on 16 vCPUs (AMD EPYC).", "Together these used 12 vCPU-minutes."]}}